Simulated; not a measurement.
{"step": "RhCl(PF3)2* + Si* → Rh(PF3)2* + SiCl*", "face": "Rh(211)", "about": "Part of a network of reactions for the thermal atomic layer deposition of Rh on itself. The slab was cut from the crystal at rev-vdW-DF2's lattice (a = 3.811 Å), and is 8.4 Å thick, with its lowest 50% of atoms held. It has (111) terraces three atoms wide, between (100) steps. In rev-vdW-DF2's tests of this slab with Cl, CO and an adatom, a finer k-mesh than the energies' moved an energy of adsorption by up to 0.02 eV (1.3%), a wider cell (where the site was the same) by 0.006 eV (0.4%), and more held layers by 0.03 eV (1.7%), where the percentages are of those energies' mean size. The clean slab has no moment in rev-vdW-DF2, but r²SCAN+rVV10 has a magnetic state that is 2 meV an atom lower, which isn't used.", "method": "Plane-wave PAW DFT in our DFT code. rev-vdW-DF2 made the structures and vibrations, from starts that learned potentials proposed, and r²SCAN+rVV10, optB88-vdW and RPBE are single points on those structures. optB88-vdW is close kin to rev-vdW-DF2, so their agreement shows little, and RPBE has no dispersion, so it binds large fragments too weakly. A star marks what is adsorbed. Each fragment is alone in its cell on a clean face, where a film that grows is crowded and rough. Energies are electronic, with no zero-point energy unless they say so. The slab is Rh120, with its lowest 60 atoms held, in a cell of 1.78 nm² by 25 Å, with a dipole correction. Its k-mesh is 2×2 shifted for structures and 2×2 shifted for energies, which are extrapolated from a Gaussian smearing of 0.2 eV. Each energy had a search for lower electronic states. rev-vdW-DF2's also tested for a magnet, and the other methods have spin only where it found one. Wavenumbers are with the slab held still, so by the reduced mass the stretch of a bond to one of its atoms is too low, by up to about half where that atom is much the lighter. Reactants and products are each at their lowest found, and apart, from runs that aren't among those timed here. For a metal complex that any cycle doses, a whole silane, H2, O2, O3 and N2O, that is only among the forms in which it lands from the gas. Atoms count as bonded within 1.22 times the sum of their covalent radii plus 0.1 Å, and hollows of different stacking aren't told apart.", "search": "The learned potential PET-MAD began 18 scans and 40 guesses with the bonds half made, and refined the lowest, which it also tried at 24 other places. Another learned potential climbed from 32 copies of the lowest tops. A second search began from a low pose of RhCl(PF3)2* that DFT had relaxed. DFT tried 4 of the lowest paths, and a lower one may exist. Moves between sites and conformers are taken to be faster than the step. One calculator jumped between all these structures, which is the likely cause of any warning on its trajectory's energy.", "known_errors": ["Against 15 barriers of small molecules on Ru, Rh, Ir and NiAl, derived from measurements (three are those of functionals that match molecular beams, one of them RPBE), the mean absolute error was 0.41 eV (46% of the mean size) in rev-vdW-DF2, 0.50 (55%) in r²SCAN+rVV10, 0.35 (39%) in optB88-vdW and 0.16 (18%) in RPBE. On average rev-vdW-DF2 put the 7 from the gas 0.56 eV (77%) too low, the 5 splittings on the surface 0.29 eV (31%) too low and the 3 recombinations 0.28 eV (22%) too high. In rev-vdW-DF2, 29 differences between them of over 0.2 eV (0.87 on average) were 58% off, and 86% had the right sign. So rev-vdW-DF2 missed our pass mark (0.2 eV and 25%, with differences under 50% off and 85% right in sign). RPBE met it. Trends between faces are barely tested. No measured case had a halogen, a precursor or a large ligand, or was on Mo or a silicide.", "In all 26 whole reactions that were checked against tabulated enthalpies (of metal halides, carbonyls and RuO₄), all four methods put the way from the gaseous precursor to the film too far uphill, by a mean 1.6 to 1.9 eV a molecule (47% to 57% of the mean size). Their spread doesn't show this error, and how it's shared among the steps is unknown.", "A random 162 steps were searched again on PET-MAD alone, about three times as hard and from another seed. In rev-vdW-DF2 its top was over 0.1 eV lower (about 14% of a typical barrier) in 24, and that much higher in 11. Only 10 of the lower ones were converged saddles that lead to the products, and those were at most 0.5 eV lower.", "As a test of the program alone, VASP made r²SCAN+rVV10 single points on the same structures for 1099 steps of smaller fragments without spin. Its barriers differed from our DFT code's by a mean 0.004 eV (0.6% of their mean size), and by at most 0.03."], "outcome": "The top is a saddle that was converged on DFT's forces, with a negative curvature along its mode. DFT relaxations from its two sides gave the structures before and after it. Those could stop at 0.05 eV/Å, so either may be a shelf and no true minimum.", "reaction_energy_eV": {"rev-vdW-DF2": -0.18, "r²SCAN+rVV10": -0.16, "optB88-vdW": -0.23, "RPBE": -0.55, "range": "0.39 eV, 139% of their mean size (0.07 eV without RPBE)", "signs": "agree"}, "in_rev-vdW-DF2": {"apart": {"RhCl(PF3)2*": "Rh to 5 Rh; Cl to 3 Rh; P to 1 Rh", "Si*": "Si to 5 Rh", "Rh(PF3)2*": "Rh to 5 Rh", "SiCl*": "Si to 5 Rh"}, "along_the_path": {"before": {"eV_against_the_top_on_the_structures_mesh": -0.85, "parting_Rh1–Cl2_Å": 2.4, "forming_Cl2–Si11_Å": 4.92, "bonded": "Rh to 3 Rh; Cl to 1 Rh; P to 1 Rh; Si to 5 Rh"}, "top": {"eV_against_the_top_on_the_structures_mesh": 0.0, "parting_Rh1–Cl2_Å": 2.96, "forming_Cl2–Si11_Å": 2.5, "bonded": "Rh to 3 Rh; Cl to 1 Rh; P to 1 Rh; Si to 5 Rh"}, "after": {"eV_against_the_top_on_the_structures_mesh": -0.51, "parting_Rh1–Cl2_Å": 5.16, "forming_Cl2–Si11_Å": 2.08, "bonded": "Rh to 3 Rh; P to 1 Rh; Si to 5 Rh"}}, "at_the_top": {"bonds_to_the_slab_Å": {"Rh1–Rh(s)": [2.54, 2.63, 2.77], "Cl2–Rh(s)": [2.42], "P8–Rh(s)": [2.26], "Si11–Rh(s)": [2.35, 2.4, 2.48, 2.48, 2.48]}, "own_bonds_Å": {"Rh1–P4": 2.15, "F3–P4": 1.59, "P4–F5": 1.58, "P4–F6": 1.59, "Rh1–P8": 2.35, "F7–P8": 1.7, "P8–F9": 1.59, "P8–F10": 1.59, "Cl2–Si11": 2.5}, "bader_charge_e": 0.23, "bader_charges_e": {"Rh1": -0.04, "Cl2": -0.47, "F3": -0.81, "P4": 2.41, "F5": -0.79, "F6": -0.81, "F7": -0.76, "P8": 2.22, "F9": -0.78, "F10": -0.8, "Si11": 0.86}, "work_function_eV": {"clean": 5.14, "with_it": 5.53}, "d_band_centre_of_the_bonded_atoms_when_clean_eV": -1.76, "largest_move_of_a_slab_atom_Å": 0.17, "structure_Å": "Rh1 0.00 0.00 1.74; Cl2 2.79 -0.77 2.34; F3 -3.11 0.71 2.38; P4 -1.90 -0.25 2.73; F5 -2.02 -0.16 4.30; F6 -2.68 -1.62 2.53; F7 0.98 3.87 2.30; P8 0.42 2.27 2.20; F9 1.06 1.97 3.62; F10 -1.04 2.77 2.61; Si11 4.15 -1.70 0.46; Rh(s) -0.67 0.13 -0.71; Rh(s) 1.18 1.90 0.10; Rh(s) 1.91 -0.73 0.08; Rh(s) 4.57 -3.00 -1.45; Rh(s) 4.02 -0.23 -1.43; Rh(s) 6.36 -1.20 -0.56; Rh(s) 2.40 -3.41 0.04"}}, "notes": ["Whatever has over nine atoms other than H is in a wider cell than the rest. Each energy is taken against its own cell's clean slab."], "doubts": ["Some of these results are doubtful; see the notes after them."], "notes_on_the_results": {"doubts": ["RhCl(PF3)2* is 0.16 eV higher in rev-vdW-DF2 in the lowest pose found with no bond past the usual limit."]}, "run_times": ["a search for a fragment's poses with the learned potential PET-MAD (130 atoms): 2,266 s on 16 vCPUs (AMD EPYC).", "a search for a step's saddles with the learned potential PET-MAD, 2 runs (131 atoms): 2,580 to 3,864 s each on 16 vCPUs (AMD EPYC, Intel Xeon).", "rev-vdW-DF2 search for a saddle and its ends in our DFT code, with the learned potential PET-MAD choosing the steps, 3 runs (131 atoms): 4,726 to 26,275 s each on 16 vCPUs (AMD EPYC, Intel Xeon).", "rev-vdW-DF2 relaxation of a slab in our DFT code (120 atoms): 124 s on 16 vCPUs (AMD EPYC).", "rev-vdW-DF2 single point on a slab in our DFT code, with a search for lower electronic states, 3 runs (120 to 131 atoms): 351 to 678 s each on 16 vCPUs (AMD EPYC, Intel Xeon).", "r²SCAN+rVV10 single point on a slab in our DFT code, with a search for lower electronic states, 2 runs (120 to 131 atoms): 293 to 295 s each on 16 vCPUs (AMD EPYC).", "optB88-vdW single point on a slab in our DFT code, with a search for lower electronic states, 2 runs (120 to 131 atoms): 85 to 552 s each on 16 vCPUs (AMD EPYC, Intel Xeon).", "RPBE single point on a slab in our DFT code, with a search for lower electronic states, 2 runs (120 to 131 atoms): 86 to 174 s each on 16 vCPUs (AMD EPYC, Intel Xeon).", "searches for saddles and their ends with a learned potential, and not DFT (131 atoms): 37 s on one shared H100.", "rev-vdW-DF2 force constants of an adsorbate by finite differences in our DFT code, 2 runs (131 atoms): 2,199 to 4,011 s each on 16 vCPUs (Intel Xeon)."]}